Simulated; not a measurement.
{"formula": "Zr4SiC2S", "space_group": "P-6m2", "property": "plasma frequency and Fermi velocity", "method": {"name": "r²SCAN", "program": "The DFT code and BoltzTraP2 26.3.1", "known_error": "In our tests on 28 metals, its plasma frequencies missed the measured ones by 13% in the median and were mostly too high, most of all in the magnets Fe and FeSn, at 1.7 and 2.6 times the measured."}, "notes": ["BoltzTraP2 interpolated the bands from 300 irreducible k-points. The sums over the Fermi surface are at 300 K, without spin–orbit coupling. The plasma frequency is Drude's, unscreened. All electrons are taken to have one mean free path λ, which isn't calculated. Correlations that make electrons heavier are left out."], "values": {"plasma_frequency_eV": 3.46, "rms_fermi_velocity_1e5_m_per_s": 4.07, "resistivity_times_mean_free_path_1e-16_ohm_m2": 18.0, "lowest_plasma_frequency_eV": 2.31, "highest_plasma_frequency_eV": 3.91, "resistivity_times_mean_free_path_along_best_axis_1e-16_ohm_m2": 14.1, "resistivity_times_mean_free_path_along_worst_axis_1e-16_ohm_m2": 39.7}, "structure": {"cell": {"a": 3.376, "c": 12.88}, "sites": [["Zr", "2g", 0, 0, 0.3579], ["Zr", "2h", "1/3", "2/3", 0.1625], ["Si", "1a", 0, 0, 0], ["C", "2i", "2/3", "1/3", 0.2609], ["S", "1d", "1/3", "2/3", 0.5]], "relaxed_in": "r²SCAN", "starting_structure": "a calculated one from the Open Quantum Materials Database"}, "ground_state": {"method": "r²SCAN", "program": "dft", "energy_above_hull_meV_per_atom": 95, "magnetic_order": "none"}, "notes_on_the_results": {"notes": ["The plasma frequency is 3.91 eV in the ab plane and 2.31 along c, with a root mean square of 3.46. On their own k-mesh, these sums have 0.44 states per eV and atom at the Fermi level.", "The resistivity times λ is 14.1 × 10⁻¹⁶ Ω m² in the ab plane and 39.7 along c, with a harmonic mean of 18.0."]}, "run_times": {"this_property": ["r²SCAN single point with band energies, 2 runs (8 atoms, 432 k-points): 20 s (bands at 72 k-points) and 26 s (bands at 120 k-points) on 4 vCPUs (AMD EPYC).", "r²SCAN single point with band energies, 3 runs (8 atoms, 432 k-points): from 9 s (bands at 300 k-points) to 12 s (bands at 320 k-points) on 16 vCPUs (AMD EPYC), summing to 31 s.", "BoltzTraP2, band interpolation and Boltzmann transport, 3 runs (8 atoms, 5 bands): from 5 s (72 irreducible k-points) to 6 s (300 irreducible k-points) on 4 vCPUs (AMD EPYC), summing to 16 s.", "Together these used 12 vCPU-minutes."]}}